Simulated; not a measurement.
{"formula": "CaSn(BO3)2", "space_group": "R-3", "property": "point defect", "of": {"defect": "Sn vacancy"}, "method": {"name": "r²SCAN supercell at one k-point, searched from several starting structures in PBEsol, corrected for its size, and set against HSE06's band edges", "program": "VASP 6.6.1, with our DFT code for the band edges and the permittivity, and pydefect 0.10.1 for the correction"}, "notes": ["Charges from +4 to −4 were calculated, in a supercell of 80 atoms whose images lie 9.7 Å apart. There, at one mean-value k-point, away from Γ, VASP relaxed 61 defect structures with PBEsol, and then, with r²SCAN, the best at each charge that the defect held. A relaxation stops, often at its first step in the second functional, once it is predicted to gain under 4 meV more in the first or 8 meV in the second, and that gain is counted. One that runs out of steps may have up to 50 meV left. The size correction (after Kumagai and Oba) uses a static permittivity of 7.6 to 9.0 by axis.", "Only the nearest neighbours are listed, so longer bonds may be left out.", "The remaining notes are on the crystal's structure and ground state.", "The gap in r²SCAN is typically 20 to 30% too narrow, by our tests."], "caution": "Some of these results are doubtful; see the notes after them.", "values": {"stable_charges": null, "transition_levels": null, "formation_energy_with_fermi_level_at_valence_band_top_eV": null, "formation_energy_with_fermi_level_in_mid_gap_eV": null}, "structure": {"cell": {"a": 4.868, "c": 16.104}, "sites": [["Ca", "3a", 0, 0, 0], ["Sn", "3b", 0, 0, 0.5], ["B", "6c", 0, 0, 0.2396], ["O", "18f", 0.0292, 0.7331, 0.2419]], "relaxed_in": "r²SCAN", "starting_structure": "a measured one from the Crystallography Open Database"}, "ground_state": {"method": "r²SCAN", "program": "our DFT code", "energy_above_hull_meV_per_atom": 0, "magnetic_order": "none"}, "notes_on_the_results": {"notes": ["The band edges are HSE06's, by our DFT code, 5.9 eV apart. Aligned by the mean electrostatic potential, HSE06's valence-band top lies 0.85 eV below r²SCAN's, and its conduction-band bottom 0.27 eV above r²SCAN's, whose gap is 4.75 eV with the supercell's settings. These values leave out spin–orbit coupling, which hardly changes the ground state's gap. Unless it is said below, a deep level stays put while those edges move, so its depth changes by that edge's shift.", "The defect's levels aren't settled, since at a charge of +3, +2, 0 and −1 a run didn't finish or didn't settle.", "The study goes on without counting those runs of the defect, so none of the numbers below is settled. That leaves no calculated state at a charge of +3 and +2, though one there may be stable. It may lie far lower, so any formation energy below may be far too high, and any charge beyond those that were calculated is a guess. As the Fermi level rises through the gap, the defect's charge goes from 0 to −2, then −3, then −4. (0/−2) isn't settled: at a charge of −1, a state that holds its hole may be missing. Whatever that state's energy, the charges 0 and −2 cross 2.19 eV above the valence-band top and 3.69 eV below the conduction-band bottom. The charge of 0 may not be stable at all, since the state at a charge of −1 may lie lower. (−2/−3) isn't settled: it comes out 2.47 eV above the valence-band top and 3.41 eV below the conduction-band bottom, but would move towards the trapped hole's level by as much as that one is too deep. The crossing (−2/−4) doesn't depend on that, and lies 3.30 eV above the valence-band top. (−3/−4) lies 4.14 eV above the valence-band top and 1.74 eV below the conduction-band bottom: its hole traps itself on a single O (one with 1 B and 2 Ca neighbours). That comes from the closed shell's own orbital, counted from the band edge, which avoids the self-interaction that spreads such a carrier. This level moves with that edge, so HSE06's shift is no part of its depth.", "At a charge of −4, its 6 nearest O (at first 2.06 Å away) move about 0.4 Å outwards. At a charge of −2, one O atom nearby moves 1.7 Å, and then has 1 B at 1.41 Å and 1 O at 1.46 Å, while one other O atom moves 0.9 Å. At a charge of 0, one O atom nearby moves 1.7 Å, into the empty site, and then has 2 O at 1.46 Å. At a charge of −3 the defect has the trapped hole. 77% of its orbital is on one O, with 13% on another O nearby. The first O's bond to B, of 1.31 Å, lengthens by 0.05 Å, and its 2 bonds to Ca, of 2.15 to 2.88 Å, lengthen by between 0.18 and 0.69 Å. The O moves 0.57 Å relative to those neighbours.", "Formation energy, not settled: 6.86 eV with the Fermi level in mid-gap (8.84 eV at the valence-band top and −3.70 eV at the conduction-band bottom), under the conditions of growth that favour the defect most, with a chemical potential, counted from the element at 0 K, of −3.57 eV for Sn, in equilibrium with O₂ gas at 1000 K and 1 bar and solid CaB₂O₄ from the Materials Project. Under the conditions that favour it least, it costs 3.57 eV more. Where the energy is below zero, the defect would form until it had moved the Fermi level.", "At a charge of −3 the defect can capture an electron from the conduction-band bottom, which frees 1.74 eV. Its luminescence isn't settled, since its levels aren't, so these numbers are only for information. The atoms then move, by 4.8 amu^½ Å in mass-weighted distance, and give 1.26 eV to phonons, so the emission peaks at 0.49 eV. Of that relaxation, 0.41 eV is the correction for the cell's size, mostly for the ions' polarisation beyond it. The motion and its forces are only those within the cell. By the forces that set off that motion, the phonons' mean energy is 101 meV, and so the Huang–Rhys factor is 12. That makes the band 0.84 eV wide at half its height in the cold, and 0.86 eV at 300 K. The two states' parabolas cross 0.05 eV up, which is the classical barrier to capture without light. Any error in HSE06's gap passes into these energies.", "At a charge of +3, 0 and −1 at least one starting structure didn't settle, or rearranged the whole cell, and is left out. At a charge of −2 or above, the vacancy's holes can bond the anions around it in many ways. So further starting structures brought those anions together, or moved one towards the empty site. The most promising new structures, if any, were also relaxed in r²SCAN, and count where it finds them clearly lower. A still lower one isn't ruled out. At a charge of +1, r²SCAN's own state would be stable. It is left out, since this method can't put a further hole's energy on the same footing as the trapped first one's, so the defect may well turn positive.", "These further numbers aren't settled. States at a charge of +1 and −1 aren't counted, since this method can't put a further, loosely held hole on the same footing as the trapped first one. If they are counted, then by r²SCAN's own states, at +4, +1, 0, −1, −2, −3 and −4, without the trapped one, (+1/0) lies 1.52 eV above the valence-band top, (0/−1) lies 1.95 eV above the valence-band top and (−1/−2) lies 2.42 eV above the valence-band top."], "on_the_method": {"known_error": "This sort of defect wasn't checked systematically, but donors' levels deeper than 0.1 eV were 0.4 eV from measured ones on average, and anion vacancies' 0.6 eV; formation energies were 0.5 eV off for Schottky and Frenkel pairs, nearly all in halides, and a like calculation of neutral oxygen vacancies was 0.8 eV off."}}, "run_times": {"this_property": ["Our DFT code, r²SCAN single point (10 atoms, 98 k-points): 6 s on 4 vCPUs (AMD EPYC).", "Our DFT code, HSE06 single point (10 atoms, 4×4×4 k-mesh): 11 s on 16 vCPUs (AMD EPYC).", "Our DFT code, r²SCAN single point with band energies (10 atoms, 196 k-points, bands at 4 k-points): 8 s on 4 vCPUs (AMD EPYC).", "Our DFT code, r²SCAN DFPT Γ-point phonons, permittivity and Born charges with their ground state (10 atoms, 98 k-points, further k-points of its own for the field's response): 12 s on 16 vCPUs (AMD EPYC).", "pydefect, finite-size charge corrections, 65 runs: 2 to 4 s each on 4 vCPUs (AMD EPYC), summing to 2.8 min.", "Its runs, timed or not, include those on the perfect crystal, and any on an element, but not those behind its hull of competing phases."]}}